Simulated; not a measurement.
{"series": "Hf0.5Zr0.5O2 with n Ba on cation sites and n anion vacancies, in a cell of 32 formula units, as a (111) film at +2% strain", "what_changes": "the number n", "about": "These values are gathered from the members' own records, and the series may have further members that aren't given here. A pair of members is compared in the methods that have both. The methods disagree on it if two put it in opposite orders, each by more than any stated margin, and it's otherwise too close to tell if one is within that margin. Signs are counted likewise. A percentage is null where the mean size is within the margin. Agreement between methods doesn't show that they're right.", "quantities": [{"quantity": "the monoclinic (P2₁/c) phase's energy over that of the polar phase in the film's named orientation, in meV per formula unit"}, {"quantity": "the tetragonal (P4₂/nmc) phase's energy over that of the polar phase in the film's named orientation, in meV per formula unit"}, {"quantity": "the best-oriented polar phase's energy over that of the polar phase in the film's named orientation, in meV per formula unit"}, {"quantity": "the polar phase's gap, in eV", "methods_and_checks": ["DFT, from structures that the learned potential PET-MAD proposed. Each semilocal functional has its own relaxations, and any other method is a single point on those of r²SCAN+rVV10. A film is a bulk cell, strained from its own composition's stress-free polar phase. The gap counts a defect's level. The nearest checks against measurements follow. The HSE06 gap, against a film of Hf0.5Zr0.5O2: 6% too high on 1 value (mark 10%). This met our marks."], "agreement": {"margin": 0.03, "all methods": {"on_each_pair's_order": {"agree": 3, "disagree": 0}}}}, {"quantity": "the barrier to uniform reversal across the cation planes, in meV per formula unit"}, {"quantity": "the barrier on the lowest free path found, in meV per formula unit"}, {"quantity": "the polarisation that reverses across the cation planes, in μC/cm²", "methods_and_checks": ["DFT, from structures that the learned potential PET-MAD proposed. Each semilocal functional has its own relaxations, and any other method is a single point on those of r²SCAN+rVV10. A film is a bulk cell, strained from its own composition's stress-free polar phase. The nearest checks against measurements follow, for r²SCAN+rVV10. The polarisation by the tetragonal route, against spontaneous ones inferred from Y-doped HfO2 films: 12% off on 3 values (mark 20%). This met our marks. That polarisation, against √3 times the remanent one of (111) HfO2 films with Ce, Y or Zr: 2.1 times as large on 5 values (mark 20%); the changes are 46% off; 2 of 2 go the right way. This missed our marks. A remanent value counts only the part of a film that is polar and switches."]}]}